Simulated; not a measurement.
{"material": "AlN with Be on 4.17% of the cation sites and Zr on 4.17% of the cation sites, stress-free", "series": ["AlN with 2 X on cation sites and 2 Zr on cation sites, in a cell of 48 formula units, stress-free: the element X changes", "AlN with 2 Be on cation sites and 2 X on cation sites, in a cell of 48 formula units, stress-free: the element X changes", "AlN with n Be on cation sites and n Zr on cation sites, in a cell of 48 formula units, stress-free: the number n changes"], "method": "Plane-wave PAW DFT in our DFT code, with static nuclei, in a neutral periodic cell of 48 formula units, Al44Be2Zr2N48. Structures were searched with the learned potential PET-MAD, which also proposed the steps, and relaxed on r²SCAN+rVV10's forces at the k-point (¼, ¼, ¼). Values in r²SCAN, PBEsol and LDA are each relaxed again in that functional, on its own lattice, and HSE06's are single points on the r²SCAN+rVV10 structures. Energies, gaps and charges are taken on four k-points that include Γ, after a search for lower electronic states, which also tries spin in the main method, and in the others if the gap is narrow. A gap is between the last filled and the first empty level there, a defect's included. The smooth cutoff is centred at 570 eV, or 510 eV in HSE06. The cell's size and c/a are free, and it keeps its hexagonal or cubic shape. The cations are in one fixed quasi-random arrangement. Coordinations are Hoppe's effective ones, with their weighted bond lengths. The layered structure is the wurtzite's own cell, relaxed with each column's mean buckling held at zero, so it needn't be a minimum. Rock salt and zinc blende have a quasi-random arrangement of their own. Two cells' levels are lined up by the mean electrostatic potential at their N atoms. There is no vibrational, surface or interface energy.", "known_errors": ["The checks against measurements give mean differences, for r²SCAN+rVV10 unless another method is named. Our marks were set beforehand. A value's is in brackets, and changes between compositions or stresses have to be within 50% of their size, with 80% going the right way.", "The lattice constant a, against AlScN and GaScN films: 0.8% off on 13 values (mark 1%); the changes are 31% off; 9 of 9 go the right way. This met our marks.", "The ratio c/a, against AlScN, AlBN, GaScN and ZnMgO films: 0.9% off on 20 values (mark 1.5%); the changes are 33% off; 12 of 12 go the right way. This met our marks.", "The HSE06 gap, against AlScN, AlBN, AlYN and ZnMgO films: 12% off on 13 values (mark 10%); the changes are 39% off; 7 of 8 go the right way. This missed our marks.", "The dopant's share past which rock salt is lower than wurtzite, against where it first appears in films: 33% off on 4 values (mark 25%). This missed our marks. It's 49% against 35 to 40% in AlScN, 37% against 58% in ZnMgO, and 19% against 30% in AlCrN.", "Other dopants weren't checked, nor the effects of vacancies or strain.", "VASP's r²SCAN+rVV10 differs by 1% on 7 energies (of 339 meV per formula unit on average).", "In undoped crystals, on 33 energies (of 350 meV per formula unit on average), the differences from the RPA are 3% for r²SCAN+rVV10, 5% for r²SCAN, 9% for PBEsol, 6% for LDA and 4% for HSE06.", "A doped cell's stress-free phases are searched twice, the second time harder. So a lower form may remain.", "Another quasi-random arrangement of the dopants changed 36 energies between phases by 5% on average, and 27 meV per formula unit at most."], "energy_over_the_wurtzite_phase_meV_per_formula_unit": {"layered hexagonal (held flat)": {"r²SCAN+rVV10": 201.7, "r²SCAN": 211.1, "PBEsol": 166.8, "LDA": 164.1, "HSE06": 198.1, "methods_agree_on_the_sign": "yes"}, "rock salt": {"r²SCAN+rVV10": 304.7, "r²SCAN": 344.7, "PBEsol": 211.6, "LDA": 199.0, "HSE06": 293.3, "methods_agree_on_the_sign": "yes"}, "zinc blende": {"r²SCAN+rVV10": 62.6, "r²SCAN": 62.8, "PBEsol": 58.3, "LDA": 59.4, "HSE06": 67.3, "methods_agree_on_the_sign": "yes"}}, "lowest_of_these": {"r²SCAN+rVV10": "wurtzite", "r²SCAN": "wurtzite", "PBEsol": "wurtzite", "LDA": "wurtzite", "HSE06": "wurtzite"}, "changes": {"from": "AlN, stress-free", "the layered hexagonal (held flat) phase's energy over the wurtzite phase's, in meV per formula unit": {"r²SCAN+rVV10": -15.7, "r²SCAN": -16.3, "PBEsol": -17.9, "LDA": -17.1, "HSE06": -17.8, "methods_agree_on_the_sign": "yes"}, "the rock salt phase's energy over the wurtzite phase's, in meV per formula unit": {"r²SCAN+rVV10": 3.8, "r²SCAN": 2.5, "PBEsol": 2.9, "LDA": 5.0, "HSE06": 2.9, "methods_agree_on_the_sign": "yes"}, "the zinc blende phase's energy over the wurtzite phase's, in meV per formula unit": {"r²SCAN+rVV10": 14.7, "r²SCAN": 14.5, "PBEsol": 13.8, "LDA": 14.3, "HSE06": 15.0, "methods_agree_on_the_sign": "yes"}, "the wurtzite phase's gap, in eV": {"r²SCAN+rVV10": -0.68, "r²SCAN": -0.68, "PBEsol": -0.43, "LDA": -0.74, "HSE06": -0.58, "methods_agree_on_the_sign": "yes"}, "the wurtzite phase's last filled and first empty levels, in eV": {"HSE06": [0.18, -0.41]}}, "phases": {"wurtzite": {"search": "PET-MAD relaxed 51 starts, of which 51 kept this phase, and r²SCAN+rVV10 refined 2.", "r²SCAN+rVV10": {"a_A": 3.118, "c_A": 4.969, "c_over_a": 1.594, "mean_u": 0.3827, "least_and_most_buckling_of_a_column_A": [0.47, 0.65], "volume_per_cation_site_A3": 20.91, "by_element": {"Al": {"coordination": 4.0, "bond_A": 1.89, "bader_charge_e": 2.5}, "Be": {"coordination": 3.9, "bond_A": 1.834, "bader_charge_e": 1.73}, "Zr": {"coordination": 4.0, "bond_A": 2.046, "bader_charge_e": 2.3}, "N": {"coordination": 4.0, "bond_A": 1.893, "bader_charge_e": -2.46}}}, "r²SCAN": {"a_A": 3.121, "c_A": 4.976}, "PBEsol": {"a_A": 3.126, "c_A": 4.976}, "LDA": {"a_A": 3.102, "c_A": 4.936}, "gap_eV": {"r²SCAN+rVV10": 4.21, "r²SCAN": 4.22, "PBEsol": 3.68, "LDA": 3.68, "HSE06": 5.05}}, "layered hexagonal (held flat)": {"r²SCAN+rVV10": {"a_A": 3.296, "c_A": 4.184, "c_over_a": 1.27, "mean_u": 0.5, "least_and_most_buckling_of_a_column_A": [0.0, 0.0], "volume_per_cation_site_A3": 19.68, "by_element": {"Al": {"coordination": 4.6, "bond_A": 1.944, "bader_charge_e": 2.53}, "Be": {"coordination": 3.8, "bond_A": 1.871, "bader_charge_e": 1.75}, "Zr": {"coordination": 4.8, "bond_A": 2.077, "bader_charge_e": 2.32}, "N": {"coordination": 4.6, "bond_A": 1.946, "bader_charge_e": -2.48}}}, "r²SCAN": {"a_A": 3.299, "c_A": 4.192}, "PBEsol": {"a_A": 3.307, "c_A": 4.186}, "LDA": {"a_A": 3.282, "c_A": 4.146}, "gap_eV": {"r²SCAN+rVV10": 3.1, "r²SCAN": 3.11, "PBEsol": 2.66, "LDA": 2.66, "HSE06": 3.91}, "last_filled_and_first_empty_levels'_shifts_from_the_wurtzite_phase_eV": {"HSE06": [1.17, 0.03]}}, "rock salt": {"search": "PET-MAD relaxed 67 starts, of which 67 kept this phase, and r²SCAN+rVV10 refined 7.", "r²SCAN+rVV10": {"a_A": 4.068, "volume_per_cation_site_A3": 16.83, "by_element": {"Al": {"coordination": 5.9, "bond_A": 2.023, "bader_charge_e": 2.54}, "Zr": {"coordination": 5.9, "bond_A": 2.128, "bader_charge_e": 2.38}, "Be": {"coordination": 3.1, "bond_A": 1.766, "bader_charge_e": 1.74}, "N": {"coordination": 5.8, "bond_A": 2.018, "bader_charge_e": -2.5}}}, "r²SCAN": {"a_A": 4.073}, "PBEsol": {"a_A": 4.075}, "LDA": {"a_A": 4.042}, "gap_eV": {"r²SCAN+rVV10": 3.23, "r²SCAN": 3.25, "PBEsol": 2.68, "LDA": 2.68, "HSE06": 3.99}, "last_filled_and_first_empty_levels'_shifts_from_the_wurtzite_phase_eV": {"HSE06": [0.79, -0.27]}}, "zinc blende": {"search": "PET-MAD relaxed 51 starts, of which 51 kept this phase, and r²SCAN+rVV10 refined 2.", "r²SCAN+rVV10": {"a_A": 4.379, "volume_per_cation_site_A3": 20.99, "by_element": {"Al": {"coordination": 4.0, "bond_A": 1.892, "bader_charge_e": 2.49}, "Zr": {"coordination": 4.0, "bond_A": 2.042, "bader_charge_e": 2.27}, "Be": {"coordination": 3.9, "bond_A": 1.836, "bader_charge_e": 1.73}, "N": {"coordination": 4.0, "bond_A": 1.895, "bader_charge_e": -2.45}}}, "r²SCAN": {"a_A": 4.384}, "PBEsol": {"a_A": 4.388}, "LDA": {"a_A": 4.354}, "gap_eV": {"r²SCAN+rVV10": 3.18, "r²SCAN": 3.22, "PBEsol": 2.6, "LDA": 2.62, "HSE06": 3.84}, "last_filled_and_first_empty_levels'_shifts_from_the_wurtzite_phase_eV": {"HSE06": [0.16, -1.05]}}}, "r²SCAN+rVV10_structure_of_the_wurtzite_phase": {"cell_A": [[9.353, 0.0, 0.0], [0.0, 10.8, 0.0], [0.0, 0.0, 9.938]], "fractional_positions": {"Al": "0.0013 0.0005 0.9991; 0.1675 0.2482 0.9994; 0.0014 0.1659 0.2501; 0.1639 0.4142 0.2450; 0.0027 0.9997 0.5005; 0.1661 0.2416 0.5007; 0.9998 0.1664 0.7497; 0.1659 0.4146 0.7552; 0.9990 0.5002 0.9998; 0.1655 0.7523 0.9995; 0.0053 0.6675 0.2516; 0.1685 0.9199 0.2543; 0.9963 0.4994 0.5018; 0.1663 0.7590 0.5012; 0.0013 0.6665 0.7498; 0.1697 0.9197 0.7462; 0.3323 0.0016 0.9980; 0.4985 0.2490 0.9950; 0.3324 0.1646 0.2540; 0.5011 0.4071 0.2436; 0.5017 0.2420 0.5039; 0.3353 0.1676 0.7455; 0.3356 0.4984 0.9966; 0.4960 0.7550 0.9940; 0.3280 0.6706 0.2457; 0.4945 0.9247 0.2551; 0.4978 0.7606 0.5058; 0.3328 0.6675 0.7548; 0.4972 0.9217 0.7463; 0.6660 0.0007 0.9991; 0.8338 0.2486 0.9993; 0.6665 0.1652 0.2493; 0.8361 0.4108 0.2504; 0.6650 0.0002 0.5004; 0.8335 0.2481 0.5004; 0.6646 0.1698 0.7495; 0.8314 0.4153 0.7502; 0.6648 0.4938 0.9896; 0.8374 0.7527 0.9940; 0.8367 0.9221 0.2510; 0.6699 0.4948 0.5102; 0.8355 0.7516 0.5058; 0.6642 0.6641 0.7521; 0.8326 0.9189 0.7499", "Be": "0.3325 0.0026 0.5048; 0.5030 0.4115 0.7584", "Zr": "0.3368 0.4972 0.5003; 0.6658 0.6659 0.2430", "N": "0.0021 0.0014 0.1904; 0.1670 0.2491 0.1904; 0.9982 0.1649 0.4405; 0.1547 0.4093 0.4365; 0.9994 0.0001 0.6912; 0.1654 0.2507 0.6911; 0.0003 0.1665 0.9407; 0.1656 0.4163 0.9456; 0.9982 0.5013 0.1915; 0.1651 0.7527 0.1906; 0.0010 0.6670 0.4429; 0.1703 0.9219 0.4433; 0.0001 0.4996 0.6920; 0.1674 0.7501 0.6915; 0.0012 0.6662 0.9403; 0.1666 0.9170 0.9390; 0.3311 0.0019 0.1884; 0.4986 0.2441 0.1876; 0.3339 0.1639 0.4436; 0.5156 0.4075 0.4336; 0.3330 0.0021 0.6857; 0.5005 0.2558 0.6931; 0.3320 0.1666 0.9380; 0.4984 0.4145 0.9381; 0.3349 0.5002 0.1961; 0.4873 0.7595 0.1856; 0.3341 0.6790 0.4370; 0.4970 0.9219 0.4437; 0.3352 0.4988 0.7044; 0.4989 0.7510 0.6955; 0.3317 0.6672 0.9444; 0.4995 0.9196 0.9383; 0.6666 0.9983 0.1911; 0.8347 0.2471 0.1908; 0.6691 0.1649 0.4400; 0.8331 0.4163 0.4414; 0.6670 0.0017 0.6911; 0.8338 0.2498 0.6907; 0.6674 0.1666 0.9409; 0.8354 0.4152 0.9404; 0.6681 0.4854 0.1828; 0.8466 0.7569 0.1865; 0.6647 0.6657 0.4521; 0.8336 0.9154 0.4419; 0.6619 0.4972 0.6984; 0.8324 0.7497 0.6956; 0.6661 0.6670 0.9492; 0.8335 0.9184 0.9406"}}, "run_times": ["one phase's search with PET-MAD, and its r²SCAN+rVV10 relaxations in our DFT code, 6 runs (96 atoms): 96 to 384 s each on 8 vCPUs (AMD EPYC, AMD EPYC 9755, Intel Xeon).", "one route's r²SCAN+rVV10 relaxations and elastic bands in our DFT code, with starts and steps from PET-MAD (96 atoms): 497 s on 8 vCPUs (AMD EPYC 9755).", "r²SCAN+rVV10 single points in our DFT code, with a search for lower electronic states and Bader charges (96 atoms): 481 s on 8 vCPUs (AMD EPYC 9755).", "the phases, bands and saddle relaxed again in r²SCAN, in our DFT code, with steps from PET-MAD (96 atoms): 296 s on 8 vCPUs (AMD EPYC 9755).", "r²SCAN single points in our DFT code, with a search for lower electronic states (96 atoms): 283 s on 8 vCPUs (AMD EPYC 9755).", "the phases, bands and saddle relaxed again in PBEsol, in our DFT code, with steps from PET-MAD (96 atoms): 310 s on 8 vCPUs (AMD EPYC 9755).", "PBEsol single points in our DFT code, with a search for lower electronic states (96 atoms): 55 s on 8 vCPUs (AMD EPYC 9755).", "the phases, bands and saddle relaxed again in LDA, in our DFT code, with steps from PET-MAD (96 atoms): 221 s on 8 vCPUs (AMD EPYC 9755).", "LDA single points in our DFT code, with a search for lower electronic states (96 atoms): 45 s on 8 vCPUs (AMD EPYC 9755).", "HSE06 single points in our DFT code, with a search for lower electronic states (96 atoms): 31 s on one H100."]}